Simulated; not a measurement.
{"formula": "Mg5Ir4Sn", "space_group": "C2/m", "property": "orbital make-up of the electronic states", "method": {"name": "r²SCAN, with Löwdin's projections of the states", "program": "our DFT code", "known_error": "In our tests on 61 crystals, our DFT code and VASP agreed within 0.05 eV on a centre and 1 point on a share nine times in ten, but another choice of orbitals often changes a share by 10 to 60% of itself, and typically moves a centre by 0.1 eV, or by 0.3 for an early metal's d and 0.7 for a metal's p."}, "notes": ["Our DFT code projects the states on free atoms' orbitals, made orthogonal by Löwdin's method, and our own script averages over energy, so counts and shares are approximate.", "A shell's centre is the mean energy of the middle 80% of its filled states, over all its element's atoms, and its marks are the means around their 10% and 90% points. Its count includes its share of the bonds, so a formally empty shell has one too.", "Energies are from the Fermi level, and states are counted down to −12 eV, or −17 for Sn 5s and Sn 5p. A shell may have gaps between its marks, so its centre is a mean and needn't be a level. Weight in a distant band can pull a mark far out, and the centre too.", "Densities of states are of both spins, and are converged to about 5%, except beside narrow peaks and in dips. Those at the Fermi level are averaged over about 0.1 eV, so beside a steep edge they take in its tail.", "The rest of the states lies in shells that aren't named, such as most elements' outer s, or in no orbital, as between the atoms. Most metals' empty p shells aren't projected on, so their neighbours' counts and shares take in part of that weight.", "These states are calculated without spin–orbit coupling, which would split Ir 5d and Sn 5p."], "values": {"filled_shells": {"Ir 5d": {"electrons_per_atom": 8.6, "centre_eV": -2.38, "lower_mark_eV": -4.2, "upper_mark_eV": -1.1}, "Sn 5s": {"electrons_per_atom": 1.4, "centre_eV": -8.74, "lower_mark_eV": -10.1, "upper_mark_eV": -3.8}, "Sn 5p": {"electrons_per_atom": 3.2, "centre_eV": -4.33, "lower_mark_eV": -6.6, "upper_mark_eV": -1.1}}, "states_at_the_fermi_level_per_eV_per_atom": 0.35, "mean_states_per_eV_per_atom_in_ranges_from_the_fermi_level": {"−1.5 to 0 eV": 0.72, "−0.3 to 0 eV": 0.35, "0 to 0.3 eV": 0.37, "0 to 1.5 eV": 0.3}, "shares_at_the_fermi_level_percent": {"Ir 5d": 52, "Sn 5p": 10, "Sn 5s": 1, "the rest": 38}, "states_at_the_fermi_level_per_eV_per_atom_of_its_element": {"Ir 5d": 0.45, "Sn 5s": 0.042, "Sn 5p": 0.34}}, "structure": {"cell": {"a": 13.757, "b": 4.411, "c": 5.503, "beta": 108.2}, "sites": [["Mg", "2a", 0, 0, 0], ["Mg", "4i", 0.2099, 0, 0.3087], ["Mg", "4i", 0.3887, 0, 0.1027], ["Ir", "4i", 0.1975, 0, 0.7936], ["Ir", "4i", 0.4066, 0, 0.6197], ["Sn", "2c", 0, 0, 0.5]], "relaxed_in": "r²SCAN", "starting_structure": "a calculated one from the Alexandria database"}, "ground_state": {"method": "r²SCAN", "program": "our DFT code", "energy_above_hull_meV_per_atom": 87, "magnetic_order": "none"}, "notes_on_the_results": {"notes": ["Within 1.5 eV of the Fermi level the density of states, per eV and atom and averaged over about 0.1 eV, is highest (1.73) at −1.45 eV. It stays above half of that from −2.28 to −1.07 eV, which reaches beyond those 1.5 eV. Within 1.5 eV of the Fermi level it is lowest (0.20) at +0.95 eV."]}, "run_times": {"this_property": ["Our DFT code, r²SCAN single point with density of states (10 atoms, 567 k-points, 3,328-point k-mesh for the density of states): 43 s on 16 vCPUs (AMD EPYC)."]}}